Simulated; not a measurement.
{"material": "amorphous Al₆₁Zr₃₁Hf₈ oxide", "nominal_atomic_percent": {"Al": 22.63, "Hf": 2.97, "O": 62.89, "Zr": 11.5}, "how_its_cells_were_made": "The learned potential PET-MAD-S 1.6 cooled 6 melts of about 98 atoms (starting temperature 3300 to 4200 K) at 73 to 92 K/ps, with its pressure corrected to DFT's, to 45% of their starting temperature, and then to 300 K in a few ps. VASP, in r²SCAN+rVV10 without spin, then relaxed each glass's atoms and volume at 0 K. Springs kept the hot anions from pairing. So fast a quench leaves more disorder than a real glass has, and the composition may really crystallise or unmix.", "cell": "Number 4 of 6. One cell's values scatter about the glass's.", "atoms_in_the_cell": {"Al": 22, "Hf": 3, "O": 61, "Zr": 11}, "structure": {"method": "A learned potential's quench, last relaxed in r²SCAN+rVV10 by our DFT code.", "cubic_cell_side_angstrom": 10.42, "positions_angstrom": {"Al": [[10.41, 5.64, 0.94], [6.69, 7.61, 8.76], [7.26, 0.07, 3.08], [9.14, 2.17, 0.76], [7.54, 7.42, 1.34], [0.23, 8.45, 0.91], [6.52, 1.43, 0.92], [8.17, 4.14, 4.87], [1.77, 7.76, 6.36], [2.47, 0.04, 9.92], [0.67, 4.68, 6.28], [9.14, 1.98, 8.0], [6.26, 0.23, 8.46], [9.49, 1.26, 4.87], [5.31, 9.36, 0.74], [9.11, 8.76, 3.55], [3.8, 8.5, 8.66], [10.04, 3.56, 2.78], [6.78, 1.66, 5.91], [9.47, 6.48, 5.72], [9.35, 5.07, 8.48], [1.61, 5.67, 3.87]], "Hf": [[1.83, 0.27, 6.47], [6.68, 7.56, 5.83], [6.57, 4.62, 7.44]], "O": [[1.35, 7.02, 0.81], [7.64, 8.7, 2.56], [5.75, 9.04, 4.91], [10.31, 3.45, 7.35], [2.31, 2.09, 7.29], [7.5, 2.54, 0.01], [4.18, 6.94, 9.72], [9.08, 4.05, 1.32], [0.15, 2.04, 1.99], [5.69, 0.12, 2.11], [3.43, 1.29, 5.2], [7.3, 4.64, 3.48], [0.13, 0.75, 7.58], [3.95, 4.99, 1.67], [0.99, 6.64, 5.24], [0.16, 9.01, 2.66], [2.86, 2.07, 2.24], [3.68, 9.24, 10.4], [10.15, 6.05, 7.28], [4.73, 8.06, 2.0], [7.8, 6.0, 9.14], [8.51, 1.49, 6.3], [0.71, 4.98, 2.5], [2.63, 9.87, 8.25], [8.14, 3.69, 8.37], [9.27, 7.0, 1.25], [8.67, 10.32, 4.17], [5.74, 1.29, 7.21], [6.9, 3.41, 5.86], [2.63, 1.8, 9.97], [7.84, 8.24, 7.48], [7.75, 5.71, 6.09], [6.4, 1.22, 4.24], [0.12, 4.91, 9.75], [10.06, 2.17, 9.65], [5.7, 0.47, 10.12], [9.78, 4.91, 4.96], [9.93, 8.75, 9.76], [5.33, 6.54, 4.59], [0.76, 0.79, 4.67], [3.22, 10.1, 3.12], [1.83, 4.19, 4.86], [8.62, 7.71, 4.86], [1.3, 10.03, 0.74], [4.51, 3.46, 4.15], [8.06, 0.47, 8.57], [2.92, 7.26, 7.6], [6.57, 5.91, 1.44], [9.13, 2.78, 4.07], [6.67, 8.27, 0.03], [0.49, 8.88, 6.69], [4.64, 4.28, 6.92], [2.87, 6.77, 3.31], [8.06, 0.98, 1.73], [5.5, 4.39, 9.37], [2.79, 8.93, 5.51], [2.13, 4.63, 7.34], [5.76, 6.56, 7.53], [2.74, 4.38, 9.82], [5.46, 2.73, 1.63], [5.49, 9.0, 8.24]], "Zr": [[1.38, 0.47, 2.61], [3.31, 3.22, 5.88], [5.48, 5.05, 3.24], [4.47, 1.43, 3.46], [3.34, 6.85, 1.15], [4.08, 8.39, 4.01], [1.33, 3.12, 8.86], [9.46, 9.43, 8.06], [3.73, 5.47, 8.35], [7.17, 4.5, 0.09], [3.69, 3.15, 0.76]]}}, "density": {"method": "The volume that VASP's r²SCAN+rVV10 gave after the learned potential's quench.", "known_error": "It was 4% from the measured density (root mean square) in 45 oxide glasses and dense films.", "g_per_cm3": 4.56}, "thermal_conductivity": {"method": "Calculated by the harmonic theory of Allen and Feldman, in r²SCAN+rVV10 without spin, by our plane-wave PAW DFT code. That relaxed the cell's atoms again at its volume, to 0.003 eV/Å, and found its force constants by perturbation theory, at 500 eV and Γ. They were interpolated to 4×4×4 wavevectors, with the long-ranged forces of the Born charges. A mode's diffusivity sums its couplings to the others by the heat flux, and we gave that sum's delta function a Gaussian's standard deviation of 1.4 meV, which is four spacings of the lower half of the modes. The modes have Bose–Einstein statistics, and the structure is frozen at every temperature. Anharmonicity, the long free paths of sound waves, any electrons' heat and a film's interfaces are left out.", "known_error": "It usually reads low, and it failed its check on films. For about 55 bulk oxide glasses at room temperature, it gave a median 0.8 of the measured value, and 0.65 to 1.1 for eight in ten. About a quarter of those were measured as diffusivities, which we multiplied by our own heat capacities. For 19 oxide and nitride films the median was 0.8 too, but that range was 0.5 to 1.6, and it predicted the changes between one laboratory's films no better than assuming none. In–Zn and In–Ga–Zn oxides read 0.45 to 0.75, and no oxide of Hf or Zr could be checked. Other temperatures are nearly unchecked, and the cold values can be much lower still, as Si₃N₄'s was at 100 K.", "at_300_k_w_per_m_k": 1.1, "along_x_y_and_z_at_300_k_w_per_m_k": [1.08, 1.11, 1.1], "by_temperature_w_per_m_k": {"100 K": 0.448, "150 K": 0.679, "200 K": 0.86, "250 K": 0.996, "300 K": 1.1, "400 K": 1.23, "500 K": 1.3, "600 K": 1.35}}, "dielectric_response": {"method": "Perturbation theory in r²SCAN+rVV10 by our DFT code, on a shifted 2×2×2 mesh, with the ions' part from the harmonic modes at Γ. One soft mode can dominate that part in a cell.", "known_error": "These weren't themselves checked against measurements. In 356 oxide cells both constants were a median 2% above those of a method in VASP, whose static constant erred by about 25% against measured oxides. That one was 1.6 to 1.8 times too high for five of nine films with much La or Zr, and only 0.4 to 0.6 of the four highest measured constants, those of Nb₂O₅, SrTa₂O₆, LaLuO₃ and a bismuth borate.", "electronic_dielectric_constant": 3.55, "static_dielectric_constant": 12.9, "mean_born_charges_e": {"Al": 2.93, "Hf": 4.82, "O": -2.15, "Zr": 4.77}}, "run_times": ["r²SCAN+rVV10 relaxation, perturbation theory with a field and Allen–Feldman sums in our DFT code (97 atoms): 420 s on 16 vCPUs (AMD EPYC)."]}